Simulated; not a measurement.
{"formula": "Na3Tb2DyS6", "space_group": "C2/m", "property": "effective masses", "method": {"name": "r²SCAN without spin–orbit coupling or phonons, as the bare bands' conductivity masses, averaged over each edge's carriers at 300 K", "program": "Our DFT code and BoltzTraP2 26.3.1", "known_error": "We have no test with 4f electrons in the core, and in our tests against HSE06 with spin–orbit coupling, r²SCAN's mean masses were 8% off for the electrons of 12 semiconductors and 13% off for the holes of nine, which were mostly too light."}, "notes": ["A carrier's mass is the harmonic mean over directions.", "The distance to the next band is the least at one k-point, among the states within 0.1 eV of the edge.", "Real 4f levels, which are left out, can lie within the gap, and then take the place of a band edge.", "Coordinates of k are in the reciprocal axes of the conventional cell.", "The remaining notes are on the crystal's structure and ground state.", "Tb and Dy are calculated as trivalent, with their 4f electrons held in the core, so those moments and levels are left out. Their PAW files are pslibrary's, regenerated with an added f projector that was set by agreement with VASP.", "The gap in r²SCAN is usually too narrow, but the 4f levels that are left out, above all Pr's and Tb's, can really lie inside a wide gap, and make the real one narrower still."], "values": {"electron_mass_mₑ": 0.54, "electron_masses_by_direction_mₑ": {"along b": 0.48, "along a": 0.49, "normal to the ab plane": 0.71}, "electron_density_of_states_mass_mₑ": 1.4, "effective_density_of_conduction_states_at_300_K_per_cm3": 4e+19, "conduction_bottom_at": "zone-boundary point k = (0.5, 0.5, −0.5)", "distance_to_the_next_conduction_band_eV": 0.42, "hole_mass_mₑ": 1.1, "hole_masses_by_direction_mₑ": {"along b": 0.85, "along a": 0.86, "normal to the ab plane": 2.2}, "hole_density_of_states_mass_mₑ": 2.1, "effective_density_of_valence_states_at_300_K_per_cm3": 7.7e+19, "valence_top_at": "Γ", "distance_to_the_next_valence_band_eV": 0.0}, "structure": {"cell": {"a": 6.899, "b": 11.951, "c": 7.008, "beta": 109.16}, "sites": [["Na", "2a", 0, 0, 0], ["Na", "4g", 0, 0.3333, 0], ["Tb", "4h", 0, 0.1667, 0.5], ["Dy", "2d", 0, 0.5, 0.5], ["S", "4i", 0.2442, 0, 0.7288], ["S", "8j", 0.2424, 0.334, 0.7289]], "relaxed_in": "r²SCAN", "starting_structure": "a calculated one from the Alexandria database"}, "ground_state": {"method": "r²SCAN", "program": "our DFT code", "energy_above_hull_meV_per_atom": 0, "magnetic_order_without_4f_moments": "none"}, "notes_on_the_results": {"notes": ["Two bands meet at the valence top, to within 5 meV."]}, "run_times": {"this_property": ["Our DFT code, r²SCAN single point with band energies, 6 runs (12 atoms, 36 k-points): from 7 s (bands at 64 k-points) to 21 s (bands at 320 k-points) on 16 vCPUs, summing to 83 s.", "BoltzTraP2, band interpolation and Boltzmann transport (12 atoms, 6 bands, 699 irreducible k-points): 25 s on 4 vCPUs (Intel Xeon).", "Together these used 24 vCPU-minutes."]}}